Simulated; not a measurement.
{"formula": "Mg2NiPd", "space_group": "P4/mmm", "property": "Bader charges", "method": {"name": "r²SCAN, with Bader's analysis of the density", "program": "our DFT code", "known_error": "In our tests on over 100 crystals, our DFT code's and VASP's mean charges of an element differed by 0.01 e in the median, and by about 0.3 e at most, in perchlorates, where our DFT code's match a calculation with all the electrons."}, "notes": ["A Bader charge is not an oxidation state: in a salt it's usually smaller, and in an alloy it also counts how the atoms share the space.", "Our own script averages the atoms' charges, and gives any maximum of the density on a bond between two like atoms of a non-metal or metalloid to those atoms.", "Electrons between the atoms, as in an electride, count as an atom's unless the density has a maximum there."], "caution": "The crystal's structure or ground state is in some doubt; see the notes after the results.", "values": {"mean_charges_e": {"Mg": 1.57, "Ni": -1.55, "Pd": -1.6}, "mean_basin_volumes_Å3": {"Mg": 5.4, "Ni": 22.8, "Pd": 25.4}}, "structure": {"cell": {"a": 3.087, "c": 6.191}, "sites": [["Mg", "2g", 0, 0, 0.2403], ["Ni", "1c", 0.5, 0.5, 0], ["Pd", "1d", 0.5, 0.5, 0.5]], "relaxed_in": "r²SCAN", "starting_structure": "a calculated one from the Alexandria database"}, "ground_state": {"method": "r²SCAN", "program": "our DFT code", "energy_above_hull_meV_per_atom": 44, "magnetic_order": "ferromagnetic", "kind_of_order_is_decided_in_this_method": false}, "notes_on_the_results": {"notes": ["The remaining notes are on the crystal's structure and ground state.", "The magnetic order is undecided, since the lowest states are too close to rank with confidence. DFT often gives a metal weak moments that the real one lacks, so this one's may not be real."]}, "run_times": {"this_property": ["Our DFT code, r²SCAN single point with Bader charges (4 atoms, 3,872 k-points, spin-polarised): 2.2 min on 4 vCPUs (Intel Xeon)."]}}